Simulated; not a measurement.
{"formula": "Pd3HgH", "space_group": "Pm-3m", "property": "plasma frequency and Fermi velocity", "method": {"name": "r²SCAN", "program": "The DFT code and BoltzTraP2 26.3.1", "known_error": "In our tests on 28 metals, its plasma frequencies missed the measured ones by 13% in the median and were mostly too high, most of all in the magnets Fe and FeSn, at 1.7 and 2.6 times the measured."}, "notes": ["BoltzTraP2 interpolated the bands from 728 irreducible k-points. The sums over the Fermi surface are at 300 K, without spin–orbit coupling. The plasma frequency is Drude's, unscreened. All electrons are taken to have one mean free path λ, which isn't calculated. Correlations that make electrons heavier are left out."], "structure": {"cell": {"a": 4.058}, "sites": [["Pd", "3c", 0, 0.5, 0.5], ["Hg", "1a", 0, 0, 0], ["H", "1b", 0.5, 0.5, 0.5]], "relaxed_in": "r²SCAN", "starting_structure": "a calculated one, made by putting other elements into a structure from the Materials Project or the Crystallography Open Database and relaxing it with the learned potential PET-OMat"}, "values": {"plasma_frequency_eV": 5.27, "rms_fermi_velocity_1e5_m_per_s": 4.77, "resistivity_times_mean_free_path_1e-16_ohm_m2": 10.4}, "ground_state": {"method": "r²SCAN", "program": "dft", "energy_above_hull_meV_per_atom": 0, "magnetic_order": "none"}, "notes_on_the_results": {"notes": ["On their own k-mesh, these sums have 0.62 states per eV and atom at the Fermi level."]}, "run_times": {"this_property": ["r²SCAN single point with band energies, 6 runs (5 atoms, 686 k-points): from 3 s (bands at 55 k-points) to 7 s (bands at 320 k-points) on 4 vCPUs (AMD EPYC), summing to 32 s.", "r²SCAN single point with band energies (5 atoms, 686 k-points, bands at 728 k-points): 4 s on 16 vCPUs (AMD EPYC).", "BoltzTraP2, band interpolation and Boltzmann transport, 4 runs (5 atoms, 7 bands): from 15 s (140 irreducible k-points) to 24 s (728 irreducible k-points) on 4 vCPUs (AMD EPYC), summing to 75 s.", "Together these used 8.2 vCPU-minutes."]}}